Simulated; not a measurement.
{"formula": "CoRh4CuGa2", "space_group": "P4/mmm", "property": "Bader charges", "method": {"name": "r²SCAN, with Bader's analysis of the density", "program": "our DFT code", "known_error": "In our tests on over 100 crystals, our DFT code's and VASP's mean charges of an element differed by 0.01 e in the median, and by about 0.3 e at most, in perchlorates, where our DFT code's match a calculation with all the electrons."}, "notes": ["A Bader charge is not an oxidation state: in a salt it's usually smaller, and in an alloy it also counts how the atoms share the space.", "Our own script averages the atoms' charges, and gives any maximum of the density on a bond between two like atoms of a non-metal or metalloid to those atoms.", "Electrons between the atoms, as in an electride, count as an atom's unless the density has a maximum there.", "The remaining notes are on the crystal's structure and ground state.", "r²SCAN puts the magnetic metals Cr, Fe and Co too low in energy beside many of their compounds, so one that has been made can seem unstable, most of all where that element is among its competing phases.", "r²SCAN can give a metal moments that are too large, or that the real one lacks, and can choose the wrong order."], "structure": {"cell": {"a": 4.217, "c": 5.903}, "sites": [["Co", "1a", 0, 0, 0], ["Rh", "4i", 0, 0.5, 0.2489], ["Cu", "1d", 0.5, 0.5, 0.5], ["Ga", "1b", 0, 0, 0.5], ["Ga", "1c", 0.5, 0.5, 0]], "relaxed_in": "r²SCAN", "starting_structure": "a calculated one from the Open Quantum Materials Database"}, "values": {"mean_charges_e": {"Co": 0.52, "Rh": -0.5, "Cu": 0.22, "Ga": 0.62}, "mean_basin_volumes_Å3": {"Co": 10.1, "Rh": 15.7, "Cu": 10.4, "Ga": 10.8}}, "ground_state": {"method": "r²SCAN", "program": "our DFT code", "energy_above_hull_meV_per_atom": 27, "magnetic_order": "ferromagnetic"}, "run_times": {"this_property": ["Our DFT code, r²SCAN single point with Bader charges (8 atoms, 810 k-points, spin-polarised): 90 s on 4 vCPUs (AMD EPYC)."]}}